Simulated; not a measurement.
{"formula": "Pt5InSb", "space_group": "P4/mmm", "property": "orbital make-up of the electronic states", "method": {"name": "r²SCAN, with Löwdin's projections of the states", "program": "our DFT code", "known_error": "In our tests on 61 crystals, our DFT code and VASP agreed within 0.05 eV on a centre and 1 point on a share nine times in ten, but another choice of orbitals often changes a share by 10 to 60% of itself, and typically moves a centre by 0.1 eV, or by 0.3 for an early metal's d and 0.7 for a metal's p."}, "notes": ["Our DFT code projects the states on free atoms' orbitals, made orthogonal by Löwdin's method, and our own script averages over energy, so counts and shares are approximate.", "A shell's centre is the mean energy of the middle 80% of its filled states, over all its element's atoms, and its marks are the means around their 10% and 90% points. Its count includes its share of the bonds, so a formally empty shell has one too.", "Energies are from the Fermi level, and states are counted down to −12 eV, or −17 for In 5s, In 5p, Sb 5s and Sb 5p. A shell may have gaps between its marks, so its centre is a mean and needn't be a level. Weight in a distant band can pull a mark far out, and the centre too.", "Densities of states are of both spins, and are converged to about 5%, except beside narrow peaks and in dips. Those at the Fermi level are averaged over about 0.1 eV, so beside a steep edge they take in its tail.", "The rest of the states lies in shells that aren't named, such as most elements' outer s, or in no orbital, as between the atoms. Most metals' empty p shells aren't projected on, so their neighbours' counts and shares take in part of that weight.", "These states are calculated without spin–orbit coupling, which would split In 5p, Pt 5d and Sb 5p."], "structure": {"cell": {"a": 4.032, "c": 7.534}, "sites": [["Pt", "1a", 0, 0, 0], ["Pt", "4i", 0, 0.5, 0.2654], ["In", "1c", 0.5, 0.5, 0], ["Sb", "1b", 0, 0, 0.5]], "relaxed_in": "r²SCAN", "starting_structure": "a calculated one from the Open Quantum Materials Database"}, "values": {"filled_shells": {"Pt 5d": {"electrons_per_atom": 9.1, "centre_eV": -3.33, "lower_mark_eV": -5.7, "upper_mark_eV": -1.3}, "In 5s": {"electrons_per_atom": 1.1, "centre_eV": -6.86, "lower_mark_eV": -9.1, "upper_mark_eV": -1.0}, "In 5p": {"electrons_per_atom": 2.1, "centre_eV": -4.87, "lower_mark_eV": -7.6, "upper_mark_eV": -1.7}, "Sb 5s": {"electrons_per_atom": 1.5, "centre_eV": -10.86, "lower_mark_eV": -12.0, "upper_mark_eV": -4.4}, "Sb 5p": {"electrons_per_atom": 3.3, "centre_eV": -4.86, "lower_mark_eV": -7.2, "upper_mark_eV": -1.2}}, "states_at_the_fermi_level_per_eV_per_atom": 0.18, "mean_states_per_eV_per_atom_in_ranges_from_the_fermi_level": {"−1.5 to 0 eV": 0.65, "−0.3 to 0 eV": 0.2, "0 to 0.3 eV": 0.17, "0 to 1.5 eV": 0.37}, "shares_at_the_fermi_level_percent": {"Pt 5d": 66, "In 5p": 11, "Sb 5p": 11, "In 5s": 4, "Sb 5s": 1, "the rest": 8}, "states_at_the_fermi_level_per_eV_per_atom_of_its_element": {"Pt 5d": 0.17, "In 5s": 0.044, "In 5p": 0.14, "Sb 5s": 0.011, "Sb 5p": 0.13}}, "ground_state": {"method": "r²SCAN", "program": "our DFT code", "energy_above_hull_meV_per_atom": 0, "magnetic_order": "none"}, "notes_on_the_results": {"notes": ["Within 1.5 eV of the Fermi level the density of states, per eV and atom and averaged over about 0.1 eV, is highest (1.08) at −1.20 eV. Within 1.5 eV of the Fermi level it is lowest (0.16) at +0.10 eV."]}, "run_times": {"this_property": ["Our DFT code, r²SCAN single point with density of states (7 atoms, 405 k-points, 2,304-point k-mesh for the density of states): 39 s on 4 vCPUs (AMD EPYC)."]}}